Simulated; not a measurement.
{"formula": "CuHg2AlS4", "space_group": "I-4", "property": "point defect", "of": {"defect": "S vacancy"}, "method": {"name": "DD-RSH-CAM supercell at one k-point, with the atoms held where r²SCAN left them after a search in PBEsol, and corrected for its size", "program": "VASP 6.6.1, with our DFT code for the band gap and the permittivities, and pydefect 0.10.1 for the correction", "known_error": "Seven anion vacancies' levels were 0.2 eV from measured ones on average."}, "notes": ["Those differ slightly, which adds to the error of any difference between the runs, and can by itself fail a check.", "Charges from +2 to −2 were calculated, in a supercell of 48 atoms whose images lie 10.5 Å apart. There, at one mean-value k-point, away from Γ, VASP relaxed 16 defect structures with PBEsol, and then, with r²SCAN, the best at each charge that the defect held. A relaxation stops, often at its first step in the second functional, once it is predicted to gain under 4 meV more in the first or 8 meV in the second, and that gain is counted. One that runs out of steps may have up to 50 meV left. The size correction (after Kumagai and Oba) uses a static permittivity of 14.1 to 19.0 by axis, from our DFT code's perturbation theory with r²SCAN. That functional gives this crystal a direct gap of only 0.50 eV, so the permittivity is a rough one, from a coarse k-mesh that avoids the points of high symmetry.", "VASP then ran DD-RSH-CAM on four of the defect's structures and on the perfect cell, with the atoms held. Those are the states that were stable in r²SCAN or might become so, and the hybrid hasn't tested any other charge. The valence-band top is the perfect cell's highest level, moved by r²SCAN's step from its k-point to the true top, and the gap of 1.8 eV is DD-RSH-CAM's by our DFT code. These values leave out spin–orbit coupling, which narrows the ground state's gap by 0.03 eV. DD-RSH-CAM's share of exact exchange falls from 100% at short range to 12% at long range, which is the inverse of the crystal's electronic permittivity, and is half way between at 0.4 Å. In our tests DD-RSH-CAM gives Cu₂O its measured gap, but makes those of CuCl, CuBr and CuI 0.5 to 0.8 eV too wide.", "The remaining notes are on the crystal's structure and ground state.", "r²SCAN puts Cu's and Ag's filled d levels too high, so such a compound's gap is typically 0.6 to 1.1 eV too narrow, and can close."], "caution": "Some of these results are doubtful; see the notes after them.", "values": {"host_band_gap_eV": 1.78, "stable_charges": null, "transition_levels": [{"charges": "+2/0", "above_valence_band_eV": null, "below_conduction_band_eV": null}]}, "structure": {"cell": {"a": 5.648, "c": 10.938}, "sites": [["Cu", "2a", 0, 0, 0], ["Hg", "2b", 0, 0, 0.5], ["Hg", "2c", 0, 0.5, 0.25], ["Al", "2d", 0, 0.5, 0.75], ["S", "8g", 0.2057, 0.2531, 0.8745]], "relaxed_in": "r²SCAN", "starting_structure": "a calculated one from the Alexandria database"}, "ground_state": {"method": "r²SCAN", "program": "our DFT code", "energy_above_hull_meV_per_atom": 16, "magnetic_order": "none"}, "notes_on_the_results": {"notes": ["As the Fermi level rises through the gap, the defect's charge seems to go from +2 to 0. (+2/0) isn't settled: at a charge of +1, not every starting structure settled in the search for a distortion that traps its electron. Whatever that state's energy, the charges +2 and 0 cross 0.89 eV above the valence-band top and 0.89 eV below the conduction-band bottom. The charge of 0 may not be stable at all, since the state at a charge of +1 may lie lower. No negative state was found to be stable in the gap (though the crossing (0/−1) lies only 0.29 eV inside the conduction band).", "Counting from the valence-band top, the study from r²SCAN's energies, in HSE06's gap of 1.3 eV, has (+2/0) unsettled at 0.46 eV.", "At a charge of +2, its nearest Al (at first 2.27 Å away) moves about 0.65 Å outwards, its nearest Cu (at first 2.30 Å away) moves about 0.6 Å outwards, and its 2 nearest Hg (at first 2.57 Å away) move about 0.55 Å outwards. At a charge of 0, its nearest Al (at first 2.27 Å away) moves about 0.4 Å outwards, its nearest Cu (at first 2.30 Å away) moves about 0.5 Å outwards, and its 2 nearest Hg (at first 2.57 Å away) move by 0.7 to 0.9 Å inwards.", "Not every starting structure settled in the search for a distortion that traps an electron at a charge of +2, so a lower state at a charge of +1 may have been missed."]}, "run_times": {"this_property": ["Our DFT code, r²SCAN DFPT permittivity and Born charges with their ground state (8 atoms, 245 k-points, further k-points of its own for the field's response): 47 s on 16 vCPUs (AMD EPYC).", "Our DFT code, RPA@r²SCAN dielectric matrix at one q-point with its ground state (8 atoms, 4 k-points, 728 empty bands, 150 eV screening cutoff): 7 s on 16 vCPUs (AMD EPYC).", "Our DFT code, DD-RSH-CAM single point (8 atoms, 5×5×5 k-mesh): 55 s on 16 vCPUs (AMD EPYC).", "Our DFT code, DD-RSH-CAM's screened stand-in single point with band energies (8 atoms, 5×5×5 k-mesh, bands at 1 k-point): 63 s on 16 vCPUs (Intel Xeon).", "Our DFT code, r²SCAN single point (8 atoms, 4×4×4 k-mesh): 11 s on 4 vCPUs (Intel Xeon Platinum 8259CL).", "Our DFT code, HSE06 single point with band energies (8 atoms, 5×5×5 k-mesh, bands at 1 k-point): 36 s on 16 vCPUs (AMD EPYC).", "Our DFT code, r²SCAN single point with band energies (8 atoms, 5×5×5 k-mesh, bands at 4 k-points): 7 s on 4 vCPUs (Intel Xeon).", "Our DFT code, r²SCAN DFPT permittivity and Born charges with their ground state (8 atoms, 4×4×4 k-mesh): 10 min on 4 vCPUs (Intel Xeon Platinum 8259CL).", "Our DFT code, r²SCAN DFPT Γ-point phonons with their ground state (8 atoms, 4×4×4 k-mesh): 30 min on 4 vCPUs (Intel Xeon Platinum 8259CL).", "pydefect, finite-size charge corrections, 21 runs: 2 to 5 s each on 4 vCPUs (Intel Xeon), summing to 67 s.", "Its runs, timed or not, include those on the perfect crystal, and the semilocal search for the defect's structures."]}}